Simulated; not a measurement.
{"formula": "UHBr6", "space_group": "P-1", "property": "effective masses", "method": {"name": "r²SCAN+rVV10 without spin–orbit coupling or phonons, as the bare bands' conductivity masses, averaged over each edge's carriers at 300 K", "program": "The DFT code and BoltzTraP2 26.3.1"}, "notes": ["A carrier's mass is the harmonic mean over directions.", "The distance to the next band is the least at one k-point, among the states within 0.1 eV of the edge.", "The moments are held in their order, which a real crystal may have lost at 300 K. Another order, even of nearly the same energy, can halve or double a heavy mass.", "Values are capped at 50 mₑ. A heavier mass is only rough, and the interpolation's noise can make it far too light.", "In reality an actinide's 5f bands are much changed by spin–orbit coupling and by correlation, which are left out, so the figures for any edge that is made of them are only a rough guide.", "The remaining notes are on the crystal's structure and ground state.", "A partly filled 5f shell has several states in r²SCAN, and a calculation can end in one that is up to 0.1 eV per atom above the lowest, with another gap and another ranking of the magnetic orders.", "The ground state's moments on uranium are the spins alone, without the orbital moments that spin–orbit coupling brings. The real moments on uranium, and their order, may be quite different, or they may vanish.", "r²SCAN puts the filled 5f levels of uranium too high and the empty ones too low, so the real gap may be much wider than r²SCAN's, as it was by 1.5 to 2 eV in our tests of three dioxides.", "With spin–orbit coupling a gap in r²SCAN+rVV10 is usually too narrow, so it needn't be nearer the real one than the gap without.", "r²SCAN+rVV10 can choose the wrong magnetic order, or give one to a crystal that really has none."], "caution": "Some of these results are doubtful; see the notes after them.", "structure": {"cell": {"a": 6.845, "b": 7.243, "c": 6.737, "alpha": 64.06, "beta": 59.81, "gamma": 61.58}, "sites": [["U", "1a", 0, 0, 0], ["H", "1c", 0, 0.5, 0], ["Br", "2i", 0.0911, 0.7542, 0.3901], ["Br", "2i", 0.2319, 0.2743, 0.9221], ["Br", "2i", 0.4094, 0.7567, 0.751]], "relaxed_in": "r²SCAN+rVV10", "starting_structure": "a calculated one from the Alexandria database"}, "values": {"electron_mass_mₑ": 26, "electron_masses_by_direction_mₑ": {"along a": 8.9, "at 16° from the normal to the ab plane": "over 50", "normal to the ac plane": "over 50"}, "electron_density_of_states_mass_mₑ": 16, "effective_density_of_conduction_states_at_300_K_per_cm3": 1.6e+21, "distance_to_the_next_conduction_band_of_its_spin_eV": 0.07, "hole_mass_mₑ": "over 50", "hole_masses_by_direction_mₑ": {"at 15° from the normal to the ab plane": "over 50", "along a": "over 50", "normal to the ac plane": "over 50"}, "hole_density_of_states_mass_mₑ": 27, "effective_density_of_valence_states_at_300_K_per_cm3": 3.5e+21, "distance_to_the_next_valence_band_of_its_spin_eV": 0.29}, "ground_state": {"method": "r²SCAN+rVV10", "program": "dft", "energy_above_hull_meV_per_atom": 8, "magnetic_order": "antiferromagnetic"}, "notes_on_the_results": {"notes": ["Electrons: 8.95 mₑ along a, 200 at 16° from the normal to the ab plane and 1700 normal to the ac plane, with a harmonic mean of 25.6. Their density-of-states mass, with all bands and valleys, is 16.1 mₑ. At the edge's own wavevector, the next band of its spin lies 0.19 eV higher. Among the states within 0.1 eV of the edge, that vertical distance falls to about 0.07 eV.", "Holes: 1300 mₑ at 15° from the normal to the ab plane, 2300 along a and over 100000 normal to the ac plane, with a harmonic mean of 2600. Their density-of-states mass, with all bands and valleys, is 26.9 mₑ. At the edge's own wavevector, the next band of its spin lies 0.48 eV lower. Among the states within 0.1 eV of the edge, that vertical distance falls to about 0.29 eV.", "HSE06 puts a band edge in another valley, so the masses may differ from these.", "The gap of these bands, 1.45 eV, is well under HSE06's, 2.73, so their edges may be other states than the real ones, or have other shapes.", "The magnetic cell is twice as large as the crystal's primitive cell. That folds the bands, so the next band can be the same one, brought from another wavevector.", "The remaining notes are on the crystal's structure and ground state.", "The crystal's relaxation moved far from the starting structure."], "on_the_method": {"known_error": "We have no test on magnets or on bands as narrow as its electrons' and holes', whose masses depend strongly on the functional, and whose real carriers often hop as small polarons."}}, "run_times": {"this_property": ["r²SCAN+rVV10 single point with band energies, 5 runs (16 atoms, 96 k-points, spin-polarised): from 31 s (bands at 2 k-points) to 2.1 min (bands at 320 k-points) on 16 vCPUs, summing to 4.7 min.", "BoltzTraP2, band interpolation and Boltzmann transport (16 atoms, 16 bands, 56 irreducible k-points): 9 s on 4 vCPUs (Intel Xeon).", "Together these used 75 vCPU-minutes."]}}